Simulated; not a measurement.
{"title": "Ga(CH₃)₂* + H* → GaCH₃* + CH₄(g), at two bonded surface atoms (Ga–H and N–Ga(CH₃)₂) on GaN(10-10)", "sort": "elimination from an adsorbed fragment", "process": "epitaxy on GaN from the vapour, or its doping, pretreatment or contamination", "equation": "Ga(CH₃)₂* + H* → GaCH₃* + CH₄(g)", "surface": "GaN(10-10): the unreconstructed m-plane. It is clean but for the reacting site. The site is two bonded surface atoms (Ga and N), of which the first bears H and the second Ga(CH₃)₂. In the equation, * marks a group on the surface.", "series": [{"series": "elimination from an adsorbed fragment, as the reaction changes (crystal: GaN; face: (10-10); cover of the other sites: none; site: two bonded surface atoms; group's atom: the anion)", "what_changes": "the reaction", "here": "Ga(CH₃)₂* + H* → GaCH₃* + CH₄(g), at two bonded surface atoms (Ga–H and N–Ga(CH₃)₂)"}, {"series": "elimination from an adsorbed fragment, as the crystal changes (reaction: Ga(CH₃)₂* + H* → GaCH₃* + CH₄(g); face: (10-10); cover of the other sites: none; site: two bonded surface atoms; group's atom: the anion)", "what_changes": "the crystal", "here": "GaN, at two bonded surface atoms (Ga–H and N–Ga(CH₃)₂)"}], "method": {"slab": "The slab has 6 atomic layers, and was built at the bulk's r²SCAN+rVV10 lattice constants. Its lowest two layers are held, as is the underside's ending of H. The top's reconstruction and cover were chosen, and weren't tested against others. For this record DFT relaxed all but the 48 held atoms of the slab's 122 (Ga₄₉C₂H₂₃N₄₈), in a periodic cell of 12.71 by 10.35 Å at 90° (1.32 nm²) that is 25 Å high.", "dft": "Plane-wave PAW DFT in our DFT code, with a cutoff of 510 eV (around which the plane waves fade out), a 2×2 mesh of k-points shifted from Γ by 0.5 and 0.5 of a step, Gaussian smearing of 0.02 eV and a dipole correction. Each gas is one molecule in a box, at the same cutoff. Structures were converged on r²SCAN+rVV10's own forces, to 0.03 eV/Å unless a doubt says otherwise, by our optimiser, in which a learned potential only chooses the next point. Each energy is then a single point with a search for lower electronic states, magnetic ones included. The values in HSE06-D3(BJ), rev-vdW-DF2, RPBE and ωB97M-V are such single points on r²SCAN+rVV10's structures, and not those methods' own minima or saddles. RPBE has no dispersion term, so can put a state that dispersion binds, as it does a large adsorbed molecule, far too high.", "search": "Paths were searched with the potential PET-MAD (PET-MAD-S 1.6, learned from r²SCAN without spin), with D3(BJ) added. From 2 choices of reacting atoms it relaxed 112 poses with the bonds half made, tried to climb from 16 of them to saddles, and drove the bonds from 10 other starts, and found 17 paths, repeats included. 3 of the lowest paths were then tried in DFT. The record gives one that runs downhill from the gas if there is one, and otherwise the lowest, preferring those without side reactions. Each saddle has a negative curvature in DFT, and was followed down on both sides. A lower path, or another reaction altogether, may exist.", "zero_point_terms": "They are harmonic, from the vibrations of 14 atoms at and around the reacting bonds, with all the others held. Each is for r²SCAN+rVV10's own states, and needn't suit a method whose value is between others."}, "known_errors": ["This sort of step hasn't been checked against measurements. Where 17 of our saddles' energies from the gas were set against experiments, mostly for small molecules on silicon and metals, r²SCAN+rVV10 was off by 0.38 eV on average (70% of their mean size), and too low in 16. On the same structures the error was 0.30 eV (55%) in rev-vdW-DF2, 0.28 eV (51%) in RPBE.", "In 94 random steps of this kind, a second search with two to four times the tries found a path more than 0.1 eV lower, or one with no barrier, in 6, where barriers averaged 1.0 eV. Six slower ones hadn't ended, and neither search can find a mechanism that wasn't among its routes.", "On our structures, mostly of non-metals, VASP's single points repeated 133 of r²SCAN+rVV10's barriers to 0.008 eV on average (1% of their mean size), and 159 reaction energies to 0.012 eV (1%). A finer k-mesh moved such values by under 0.01 eV on average (under 1%), and by 0.17 eV at most.", "Energies are electronic ones, extrapolated to no smearing, with no zero-point, thermal or entropy terms and no spin–orbit coupling. They hold for this slab and coverage, and the slab's size wasn't varied for this case."], "reacting_bonds": {"site_and_mechanism": "the group's CH₃ leaves with the other site's H", "bonds_to_form": ["C115–H113"], "bonds_to_break": ["Ga114–C115", "Ga2–H113"]}, "outcome": "One saddle was found on the path.", "values": [{"quantity": "barrier", "definition": "The energy of the saddle less that of the surface before the step. The path itself starts 0.06 eV above the latter, and no barrier between those two was calculated.", "eV": {"r²SCAN+rVV10": 2.28, "HSE06-D3(BJ)": 2.36, "rev-vdW-DF2": 2.14, "RPBE": 2.06, "ωB97M-V": 2.67}, "agreement": "The slab's 4 methods with dispersion span 0.53 eV, or 23% of r²SCAN+rVV10's value.", "zero_point_term_to_add_eV": {"r²SCAN+rVV10": -0.04}}, {"quantity": "reverse barrier", "definition": "The energy of the saddle less that of the path's end.", "eV": {"r²SCAN+rVV10": 1.69, "HSE06-D3(BJ)": 1.78, "rev-vdW-DF2": 1.68, "RPBE": 1.74, "ωB97M-V": 1.97}, "agreement": "The slab's 4 methods with dispersion span 0.29 eV, or 17% of r²SCAN+rVV10's value.", "zero_point_term_to_add_eV": {"r²SCAN+rVV10": -0.1}}, {"quantity": "reaction energy", "definition": "The energy of the products apart less that of the surface before the step. It's negative where the step releases energy. The surface after was relaxed from this path's end, and may not be in its lowest form.", "eV": {"r²SCAN+rVV10": 0.87, "HSE06-D3(BJ)": 0.89, "rev-vdW-DF2": 0.67, "RPBE": 0.18, "ωB97M-V": 1.0}, "agreement": "The slab's 4 methods with dispersion agree on the sign, and span 0.33 eV, or 38% of r²SCAN+rVV10's value. RPBE, without dispersion, has the same sign as r²SCAN+rVV10.", "zero_point_term_to_add_eV": {"r²SCAN+rVV10": 0.03}}, {"quantity": "reaction energy to the lowest product found", "definition": "The same equation's energy, to the lowest product found, which DFT relaxed from a like state that this or another case had reached on the same face. This case's series take this value. In it Ga2 is bonded to N6, N22 and N23; Ga114 is bonded to C119, N6 and Ga10.", "eV": {"r²SCAN+rVV10": 0.36, "HSE06-D3(BJ)": 0.37, "rev-vdW-DF2": 0.13, "RPBE": -0.39, "ωB97M-V": 0.46}, "agreement": "The slab's 4 methods with dispersion agree on the sign, and span 0.33 eV, or 92% of r²SCAN+rVV10's value. RPBE, without dispersion, has the opposite sign to r²SCAN+rVV10."}, {"quantity": "reaction energy before anything leaves", "definition": "The energy of the path's end less that of the surface before the step.", "eV": {"r²SCAN+rVV10": 0.58, "HSE06-D3(BJ)": 0.58, "rev-vdW-DF2": 0.46, "RPBE": 0.32, "ωB97M-V": 0.69}, "agreement": "The slab's 4 methods with dispersion agree on the sign, and span 0.23 eV, or 40% of r²SCAN+rVV10's value. RPBE, without dispersion, has the same sign as r²SCAN+rVV10.", "zero_point_term_to_add_eV": {"r²SCAN+rVV10": 0.06}}, {"quantity": "desorption energy of what leaves", "definition": "The energy of the products apart less that of the path's end. It includes the surface's relaxation afterwards, and no barrier to it was searched for.", "eV": {"r²SCAN+rVV10": 0.28, "HSE06-D3(BJ)": 0.31, "rev-vdW-DF2": 0.2, "RPBE": -0.14, "ωB97M-V": 0.31}, "agreement": "The slab's 4 methods with dispersion agree on the sign, and span 0.11 eV, or 39% of r²SCAN+rVV10's value. RPBE, without dispersion, has the opposite sign to r²SCAN+rVV10.", "zero_point_term_to_add_eV": {"r²SCAN+rVV10": -0.04}}], "rate_constants": {"about": "log₁₀ of rates in s⁻¹ over one saddle at one site, by harmonic transition-state theory. Each takes its method's energies, and r²SCAN+rVV10's quantum vibrations of the atoms that the zero-point terms cover, with those under 50 cm⁻¹ raised to that. The spread is that of the methods with dispersion. It isn't the whole error, since tunnelling, other paths, anharmonic motion and the other atoms' entropy are left out. None is given where a barrier is too low for the theory, or from a molecule that the method binds by under 3kT. They haven't been checked against measurements, and aren't rates of growth or etching.", "tables": [{"of": "From the surface before the step over the saddle.", "rates": [{"celsius": 700, "log10_per_second": {"r²SCAN+rVV10": 1.8, "HSE06-D3(BJ)": 1.4, "rev-vdW-DF2": 2.5, "RPBE": 2.9, "ωB97M-V": -0.2}, "spread_in_decades": 2.7}, {"celsius": 900, "log10_per_second": {"r²SCAN+rVV10": 3.8, "HSE06-D3(BJ)": 3.5, "rev-vdW-DF2": 4.4, "RPBE": 4.7, "ωB97M-V": 2.2}, "spread_in_decades": 2.2}, {"celsius": 1100, "log10_per_second": {"r²SCAN+rVV10": 5.3, "HSE06-D3(BJ)": 5.0, "rev-vdW-DF2": 5.7, "RPBE": 6.0, "ωB97M-V": 3.8}, "spread_in_decades": 1.9}]}, {"of": "Backwards from the path's end over the saddle. The molecule can desorb instead, so this doesn't rank gases by how readily they react.", "rates": [{"celsius": 700, "log10_per_second": {"r²SCAN+rVV10": null, "HSE06-D3(BJ)": 2.7, "rev-vdW-DF2": null, "RPBE": null, "ωB97M-V": 1.7}}]}]}, "states": {"about": "All of these are r²SCAN+rVV10's, unless a key names another method. An atom's number is its place in the cell, and a bonded neighbour is any atom within about 1.3 times the sum of the covalent radii, which at a saddle can be a mere contact. Energies count from the surface before the step, with any arriving gas far away. An imaginary wavenumber is from DFT's curvature along a direction that the optimiser's model gave, so its size is a lower limit. Stiff vibrations are the harmonic ones above 1300 cm⁻¹, of the atoms around the reacting bonds alone. A slab's gap and edges are those of the whole thin slab at its k-points, surface states and underside included, so they aren't the material's own. Those points omit Γ, so they can overstate even the slab's gap, and serve only to compare states. Where a molecule has no bound empty level, its LUMO is a state of its box. The dipole is the whole cell's, and is positive where its positive end is on top.", "in_order": [{"state": "the surface before the step", "is": "a minimum", "energy_eV": 0.0, "lengths_Å": {"C115–H113": 3.17, "Ga114–C115": 1.94, "Ga2–H113": 1.56}, "bonded_neighbours_Å": {"Ga2": "H113 1.56, N23 1.97, N22 1.97, N6 1.98", "H113": "Ga2 1.56", "Ga114": "N6 1.91, C115 1.94, C119 1.97", "C115": "H116 1.09, H117 1.09, H118 1.09, Ga114 1.94"}, "bader_charges_e": {"Ga2": 1.51, "H113": -0.4, "Ga114": 1.38, "C115": -0.41}, "gap_eV": {"r²SCAN+rVV10": 2.67, "HSE06-D3(BJ)": 3.5}, "band_edges_from_the_vacuum_eV": {"r²SCAN+rVV10": {"highest_filled": -5.61, "lowest_empty": -2.94}, "HSE06-D3(BJ)": {"highest_filled": -6.05, "lowest_empty": -2.55}}, "dipole_e_Å": 0.34}, {"state": "the path's start", "is": "a minimum", "energy_eV": 0.06, "lengths_Å": {"C115–H113": 3.16, "Ga114–C115": 1.96, "Ga2–H113": 1.6}}, {"state": "the saddle", "is": "a saddle", "energy_eV": 2.28, "lengths_Å": {"C115–H113": 1.53, "Ga114–C115": 2.19, "Ga2–H113": 2.11}, "angles_deg": {"Ga114–C115–H113": 50, "Ga2–H113–C115": 148}, "imaginary_wavenumber_per_cm": 1303, "bonded_neighbours_Å": {"Ga2": "N23 1.96, N22 1.97, N6 2.08", "H113": "Ga114 1.68", "Ga114": "H113 1.68, N6 1.92, C119 1.93, C115 2.19", "C115": "H117 1.09, H118 1.09, H116 1.09, Ga114 2.19"}, "bader_charges_e": {"Ga2": 1.1, "H113": -0.08, "Ga114": 1.26, "C115": -0.35}, "gap_eV": {"r²SCAN+rVV10": 1.87, "HSE06-D3(BJ)": 2.49}, "dipole_e_Å": 0.47}, {"state": "the path's end", "is": "a minimum", "energy_eV": 0.58, "lengths_Å": {"C115–H113": 1.1, "Ga114–C115": 4.36, "Ga2–H113": 3.91}, "bonded_neighbours_Å": {"Ga2": "N23 1.94, N22 1.94, N6 2.02", "H113": "C115 1.10", "Ga114": "C119 1.95, N6 1.97", "C115": "H117 1.09, H116 1.09, H118 1.09, H113 1.10"}, "bader_charges_e": {"Ga2": 1.24, "H113": 0.02, "Ga114": 0.82, "C115": -0.06}, "gap_eV": {"r²SCAN+rVV10": 2.22, "HSE06-D3(BJ)": 2.88}, "dipole_e_Å": 0.44}, {"state": "the surface after the step", "is": "a minimum", "stiff_vibrations_per_cm": [1435, 1450, 3015, 3094, 3141], "bonded_neighbours_Å": {"Ga2": "N23 1.94, N22 1.94, N6 2.02", "Ga114": "C119 1.95, N6 1.97"}, "bader_charges_e": {"Ga2": 1.24, "Ga114": 0.83}, "gap_eV": {"r²SCAN+rVV10": 2.19, "HSE06-D3(BJ)": 2.85}, "band_edges_from_the_vacuum_eV": {"r²SCAN+rVV10": {"highest_filled": -5.16, "lowest_empty": -2.96}, "HSE06-D3(BJ)": {"highest_filled": -5.41, "lowest_empty": -2.56}}, "dipole_e_Å": 0.33}, {"state": "the leaving gas", "is": "a molecule of CH₄", "lengths_Å": {"C115–H113": 1.09}, "bonded_neighbours_Å": {"H113": "C115 1.09", "C115": "H118 1.09, H116 1.09, H117 1.09, H113 1.09"}, "bader_charges_e": {"H113": -0.01, "C115": 0.02}, "homo_lumo_gap_eV": {"r²SCAN+rVV10": 9.74, "HSE06-D3(BJ)": 10.18}}]}, "structures": {"about": "Positions in Å of the reacting groups and the atoms that hold them, with the vacuum along +z. The slab is periodic in its plane, so two bonded atoms may be printed a cell apart. The minima and saddles are r²SCAN+rVV10's.", "the path's start": "Ga2 4.77 2.56 13.95; N6 4.76 4.53 13.93; N22 3.20 1.92 13.01; N23 6.34 1.92 12.99; H113 4.83 2.32 15.54; Ga114 4.72 4.54 15.89; C115 2.99 4.56 16.80; H116 2.44 3.63 16.65; H117 3.16 4.69 17.87; H118 2.36 5.36 16.43; C119 6.38 5.00 16.81", "the saddle": "Ga2 4.79 2.47 14.03; N6 4.76 4.55 13.90; N22 3.20 1.92 13.01; N23 6.34 1.91 12.98; H113 3.95 2.89 15.92; Ga114 4.98 4.20 15.77; C115 3.08 3.80 16.78; H116 2.37 2.97 16.68; H117 3.39 3.87 17.82; H118 2.55 4.69 16.43; C119 6.23 4.90 17.07", "the path's end": "Ga2 4.76 2.53 13.94; N6 4.76 4.54 13.86; N22 3.18 1.91 13.00; N23 6.34 1.91 13.00; H113 1.53 1.15 15.66; Ga114 4.70 4.02 15.76; C115 1.00 1.80 16.37; H116 -0.03 1.44 16.44; H117 1.50 1.70 17.33; H118 1.00 2.85 16.09; C119 4.62 5.50 17.03"}, "run_times": ["relaxations with the learned potential PET-MAD and D3(BJ) (122 atoms): 107 s on 8 vCPUs (AMD EPYC).", "search for the step's paths with the learned potential PET-MAD and D3(BJ) (122 atoms): 4,590 s on 16 vCPUs (Intel Xeon).", "r²SCAN+rVV10 relaxation in our DFT code, with the learned potential PET-MAD choosing the steps, 3 runs (117 to 122 atoms): 104 to 176 s each on 16 vCPUs (AMD EPYC 9755, Intel Xeon).", "r²SCAN+rVV10 single point in our DFT code, with a search for lower electronic states, 7 runs (117 to 122 atoms): 171 to 407 s each on 16 vCPUs (AMD EPYC, AMD EPYC 9755, Intel Xeon).", "r²SCAN+rVV10 search for saddles and their ends in our DFT code, with the learned potential PET-MAD choosing the steps (122 atoms): 3,329 s on 16 vCPUs (AMD EPYC).", "r²SCAN+rVV10 relaxation of a molecule in our DFT code, with the learned potential PET-MAD choosing the steps (5 atoms): 18 s on 8 vCPUs (AMD EPYC).", "r²SCAN+rVV10 single point of a molecule in our DFT code, with a search for lower electronic states (5 atoms): 18 s on 8 vCPUs (AMD EPYC).", "rev-vdW-DF2 single point in our DFT code, with a search for lower electronic states, 2 runs (117 to 122 atoms): 137 to 178 s each on 16 vCPUs (AMD EPYC 9755, Intel Xeon).", "RPBE single point in our DFT code, with a search for lower electronic states, 2 runs (117 to 122 atoms): 104 to 164 s each on 16 vCPUs (AMD EPYC, AMD EPYC 9755).", "HSE06-D3(BJ) single point in our DFT code, with a search for lower electronic states, 2 runs (117 to 122 atoms): 1,524 to 2,143 s each on 16 vCPUs (AMD EPYC 9755, Intel Xeon).", "ωB97M-V single point in our DFT code, with a search for lower electronic states (117 atoms): 68 s on one H100.", "rev-vdW-DF2 single point of a molecule in our DFT code, with a search for lower electronic states (5 atoms): 13 s on 8 vCPUs (Intel Xeon).", "RPBE single point of a molecule in our DFT code, with a search for lower electronic states (5 atoms): 8 s on 8 vCPUs (Intel Xeon).", "HSE06-D3(BJ) single point of a molecule in our DFT code, with a search for lower electronic states (5 atoms): 15 s on 8 vCPUs (Intel Xeon).", "ωB97M-V single point of a molecule in our DFT code, with a search for lower electronic states (5 atoms): 56 s on 8 vCPUs (Intel Xeon).", "ωB97M-V single point in our DFT code, with a search for lower electronic states (122 atoms): 3,394 s on 16 vCPUs (AMD EPYC).", "rev-vdW-DF2 single points on 3 structures in our DFT code, with a search for lower electronic states (122 atoms): 263 s on 16 vCPUs (AMD EPYC).", "RPBE single points on 3 structures in our DFT code, with a search for lower electronic states (122 atoms): 1,074 s on 16 vCPUs (Intel Xeon).", "HSE06-D3(BJ) single points on 3 structures in our DFT code, with a search for lower electronic states (122 atoms): 5,463 s on 16 vCPUs (Intel Xeon).", "ωB97M-V single points on 3 structures in our DFT code, with a search for lower electronic states (122 atoms): 15,567 s on 16 vCPUs (Intel Xeon).", "r²SCAN+rVV10 force constants by finite differences in our DFT code, 4 runs (117 to 122 atoms): 1,027 to 2,736 s each on 16 vCPUs (AMD EPYC, Intel Xeon).", "r²SCAN+rVV10 force constants by finite differences in our DFT code (5 atoms): 98 s on 8 vCPUs (Intel Xeon)."]}